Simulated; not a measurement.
{"property": "formation energy and charge levels of a defect in a 2D semiconductor or insulator", "host": "monolayer PdSe₂ (pentagonal)", "formula": "PdSe2", "defect": "an adatom of Hf", "symbol": "Hf_ad", "series": ["Adatoms on monolayer PdSe₂, with what is put in changing", "Monolayers with Hf as an adatom, with the host changing"], "method": "Plane-wave PAW DFT in our DFT code, on a free-standing monolayer that repeats only in its plane, with no symmetry and no vibrations. r²SCAN+rVV10 made 123 rough relaxations in a cell of 48 sites at one k-point, from different sites, remade bonds, random moves and net spins, and from the lowest neutral shapes among 120 relaxations in a learned potential. The search had no starts from the learned potential PET-MAD. In 3,051 other cases its starts gave a neutral form over 0.1 eV (4% of a typical gap) below the other first starts' in 1.0%, and such a form of another defect in 2.4%. That test covered only neutral states. r²SCAN+rVV10 relaxed the lowest few at each charge in the main cell of 72 sites at Γ, and HSE06, which has no dispersion here, relaxed the lowest few of those, and each charge's shape at the next. r²SCAN+rVV10 also tried HSE06's lowest. rev-vdW-DF2 relaxed only r²SCAN+rVV10's lowest, or failing that HSE06's. Each of these three functionals has its own lattice, which is held. Forces were brought under 0.025 eV/Å. The charges from −2 to +2 were tried. The screened hybrid is a single point on HSE06's structure. It is r²SCAN with a share of exact exchange that follows the sheet's calculated screening, from 7% at short range to 100% at long range. Spin–orbit coupling is only in the values that name it, which are single points with any moment along the normal. Each listed charge's lowest state in the main cell was tested by our DFT code's search for lower electronic states. A charged cell is corrected to a lone defect by our own form of the dielectric-slab correction (after Komsa and others, Phys. Rev. X 4, 031044), with r²SCAN+rVV10's static polarisabilities and the far atoms' potentials.", "lab_check_and_known_error": "This kind missed its lab check for levels, sites and ionisation energies, and passed it for the type of doping. The levels were measured by tunnelling in Mo and W dichalcogenides on substrates, while these sheets are free, and are themselves uncertain by 0.1 to 0.35 eV. With spin–orbit shifts added, HSE06's one-electron levels missed 21 measured depths by 0.30 eV on average (14% of the gap, against a mark of 10%), mostly by being shallower, and ordered 87% of clearly different pairs rightly. Its charge transition levels missed 12 by 0.29 eV (15%), the screened hybrid's by 0.27 (14%), and both ordered only 55% rightly. HSE06 had the measured type of doping in 24 of 26 cases, and the site, shape or spin in 10 of 14, some of them measured on thicker crystals, and two hosts' ionisation energies missed by 3% on average. Before doubtful measurements were set aside those were 25 of 29, 10 of 15 and, for three hosts, 6%. No formation energy was checked against a measurement. In r²SCAN+rVV10, and mostly in Mo and W dichalcogenides, a cell about twice as large moved formation energies and levels by 0.02 eV on average (under 1% of the mean energy or gap), though a shallow carrier's can move by 0.2. In that functional VASP repeated 49 formation energies to 0.02 eV on average (0.7% of their mean size), and 99 levels to under 0.01 eV (0.3% of the gap). In 59 cases from across this kind, a search with three times the starts found an HSE06 state that was over 0.1 eV lower (4% of a typical gap) at 10 of 195 charges, by up to 0.85 eV, though at none in a Mo or W dichalcogenide.", "definitions": "A defect counts as named while its guests stay near their sites and no other atom leaves its own by most of a bond. Other defects of the same atoms, such as swaps, weren't searched in full. Charge transition levels are thermodynamic, between the lowest shapes and spins found at each charge, and include the weakly screened energy of charging a sheet in vacuum. Of the band gaps, only the screened hybrid's and G₀W₀'s have that energy too, so a level just beyond another method's edge (a negative depth) can be inside a free sheet's gap. The screened hybrid's depths can be a few tenths of an eV too large, as its gap is mostly wider than G₀W₀'s and lacks spin–orbit coupling. A substrate or a dielectric would narrow the gap, and make donors and acceptors shallower. A carrier spreads over the cell if its mean weight on the outer half of the atoms is over 60% of that on all. A charge that is only such a carrier isn't counted, and a method that doesn't hold a charge has no value for its levels. A defect that is positive at mid-gap acts as a donor, and one that is negative as an acceptor, while a neutral one may still be a deep trap. There two charges are given where a level lies within 0.1 eV, and a neutral defect's spread carrier counts as given up. The screening length is 2π times the in-plane polarisability. One-electron levels are Kohn–Sham eigenvalues above that method's valence band, aligned by the far atoms with no charge correction. They're among the ten bands on either side of the last filled one, less those that spread over the cell. Without spin or spin–orbit coupling each holds two electrons. HSE06's solid reservoirs have r²SCAN+rVV10's cells, which are scaled to its own minimum unless they hold layers, chains or molecules. In a limit that is rich in one of the host's elements, the monolayer sets the other's, and no further compound is considered. A method in which the monolayer is unstable against its elements has no such limits. Heights count from the bent sheet, and nearest atoms are in Å from the defect's middle, with z along the normal. Moments are Hirshfeld's. A small v is a vacancy.", "notes": ["HSE06 suits metals poorly, so its formation energies that rest on metallic Pd are less sure, though the levels don't rest on that. In HSE06, r²SCAN+rVV10 and rev-vdW-DF2 that metal has a cohesion of about 3.0, 4.4 and 4.0 eV an atom.", "Hf_ad(-1) is counted, in r²SCAN+rVV10 and the runs that start from it, with another shape. There: One Se lies 1.59 Å outwards and 0.92 Å sideways from a site of Se, with 1 Hf at 2.45 Å and 1 Pd at 2.49 Å. From it, that site's other neighbours are 1 Se at 4.18 Å. One Se lies 0.82 Å outwards and 0.60 Å sideways from a site of Se, with 2 Pd at 2.44 and 2.49 Å and 1 Hf at 2.52 Å. From it, that site's other neighbours are 1 Se at 3.51 Å. One Pd lies 1.30 Å sideways from a site of Pd, with 4 Se at 2.41, 2.44, 2.50 and 2.58 Å, 1 Hf at 2.92 Å and 1 Pd at 3.08 Å. One Hf lies 0.27 Å inwards and 0.52 Å sideways from a site of Se, with 4 Se at 2.45, 2.52, 2.57 and 2.60 Å and 3 Pd at 2.92, 2.96 and 3.33 Å. Of the host's atoms, these have drawn apart: Se–Se from 2.39 to 3.13 Å. The sheet bends by 0.6 Å across the cell.", "Hf_ad(-1) bends or strains the whole cell, so its energy depends on the cell's size.", "Hf_ad(-2) bends or strains the whole cell, so its energy depends on the cell's size.", "Hf_ad(-2) fits the model of its charge poorly, so its correction is less sure.", "In HSE06 the level to the charge +2 lies well inside the valence band, and isn't listed.", "In the screened hybrid the charge +1 is stable over less than 0.15 eV, which is within the method's error."], "host_values": {"lattice_constants_Å": {"HSE06": [5.681, 5.846], "r²SCAN+rVV10": [5.642, 5.846], "rev-vdW-DF2": [5.678, 5.882]}, "bonds_in_HSE06_Å": {"Se–Se": [2.37], "Pd–Se": [2.43, 2.44]}, "band_gap_eV": {"HSE06": 2.21, "screened hybrid": 2.8, "r²SCAN+rVV10": 1.61, "rev-vdW-DF2": 1.39, "r²SCAN+rVV10 with spin–orbit coupling": 1.6, "G₀W₀ from r²SCAN, on HSE06's structure": 2.54}, "valence_band_from_the_vacuum_eV": {"HSE06": -5.97, "screened hybrid": -6.3, "r²SCAN+rVV10": -5.61, "rev-vdW-DF2": -5.6, "r²SCAN+rVV10 with spin–orbit coupling": -5.61}, "static_screening_length_in_r²SCAN+rVV10_Å": 28.5, "formation_energy_eV_per_formula_unit": {"HSE06": -1.3, "r²SCAN+rVV10": -0.51, "rev-vdW-DF2": -0.38}}, "states": [{"charge": 1, "method": "HSE06", "net_spin_μB": 1, "structure": "One Se lies 1.13 Å beyond the sheet's outer plane of atoms, bridging two atoms, with 2 Pd at 2.46 and 2.97 Å and 1 Hf at 2.51 Å. One Se lies 0.93 Å outwards and 0.81 Å sideways from a site of Se, with 2 Pd at 2.42 and 2.50 Å and 1 Hf at 2.51 Å. From it, that site's other neighbours are 1 Se at 3.54 Å. One Pd lies 0.25 Å along the normal and 1.35 Å sideways from a site of Pd, with 4 Se at 2.42 (×2), 2.44 and 3.08 Å, 1 Hf at 2.83 Å and 1 Pd at 3.05 Å. One Hf lies 0.47 Å inwards and 0.61 Å sideways from a site of Se, with 4 Se at 2.51 (×3) and 2.78 Å and 4 Pd at 2.83, 3.07, 3.18 and 3.66 Å. The sheet bends by 0.4 Å across the cell.", "largest_moments_μB": ["Se 0.46", "Pd 0.20", "Se 0.14", "Se 0.06"], "Bader_charges_e": ["Se -0.42", "Se -0.49", "Pd +0.02", "Hf +1.97"], "charge_correction_eV": 0.64, "nearest_atoms": ["Se -2.45 -1.80 1.89", "Se -0.20 1.23 1.59", "Pd 1.69 0.56 0.22", "Hf -0.77 -0.84 0.28", "Se 1.43 -2.50 -0.04", "Se 1.91 2.75 -0.82", "Se 3.67 0.05 -1.07", "Pd -1.87 -3.70 0.43", "Pd -1.80 2.15 -0.10", "Se -2.41 0.09 -1.38", "Pd -4.41 -0.75 -0.08", "Pd 4.19 2.26 -0.17", "Se -3.90 -3.03 -0.73", "Se -1.11 4.32 0.76", "Se 0.39 -4.26 1.26", "Se 4.68 -1.22 0.65", "Pd 1.16 4.97 0.06"], "next_states_found": [{"higher_by_eV": {"HSE06": 0.18}, "net_spin_μB": 1, "structure": "One Pd lies 1.22 Å along the normal and 0.29 Å sideways from a site of Pd, with 3 Se at 2.48 (×2) and 2.58 Å and 1 Hf at 2.61 Å. From it, that site's other neighbours are 1 Se at 3.63 Å. One Hf lies 0.56 Å from the sheet's middle plane, in a hollow, with 4 Se at 2.47, 2.54, 2.72 and 2.94 Å and 3 Pd at 2.61, 2.90 and 3.36 Å. Of the host's atoms, these have drawn apart: Se–Se from 2.37 to 3.88 Å. The sheet bends by 0.7 Å across the cell."}]}, {"charge": 0, "method": "HSE06", "net_spin_μB": 0, "structure": "One Se lies 1.48 Å outwards and 0.93 Å sideways from a site of Se, with 1 Hf at 2.42 Å and 1 Pd at 2.48 Å. From it, that site's other neighbours are 1 Se at 4.05 Å. One Se lies 0.99 Å outwards and 0.66 Å sideways from a site of Se, with 2 Pd at 2.42 and 2.50 Å and 1 Hf at 2.54 Å. From it, that site's other neighbours are 1 Se at 3.54 Å. One Pd lies 0.30 Å from the sheet's middle plane, in a hollow, with 3 Se at 2.42 Å, 1 Hf at 2.86 Å and 1 Pd at 2.97 Å. One Hf lies 0.30 Å inwards and 0.66 Å sideways from a site of Se, with 4 Se at 2.42, 2.54 (×2) and 2.80 Å and 3 Pd at 2.86, 3.08 and 3.24 Å. A site of Pd is empty, and around it Se–Se is 3.62 Å, against 3.33 Å in the perfect sheet. The sheet bends by 0.5 Å across the cell.", "Bader_charges_e": ["Se -0.65", "Se -0.51", "Pd +0.02", "Hf +1.96"], "nearest_atoms": ["Se -1.93 -1.98 2.43", "Se -0.24 1.34 1.73", "Pd 1.59 0.66 0.29", "Hf -0.82 -0.86 0.59", "Se 1.30 -2.61 0.06", "Se 1.72 2.78 -0.84", "Se 3.48 0.05 -1.09", "Pd -1.95 -3.72 0.66", "Pd -1.94 2.14 0.08", "Se -2.56 0.01 -1.05", "Pd 4.03 2.27 -0.24", "Se -1.24 4.35 0.82", "Se 0.31 -4.37 1.36", "Se -3.98 -2.98 -0.48", "Se 4.52 -1.21 0.63", "Pd 1.01 4.99 0.06", "Pd -4.68 -0.72 0.01"]}, {"charge": -1, "method": "HSE06", "net_spin_μB": 1, "structure": "One Se lies 1.55 Å outwards and 0.85 Å sideways from a site of Se, with 1 Hf at 2.44 Å and 1 Pd at 2.48 Å. From it, that site's other neighbours are 1 Se at 4.04 Å. One Se lies 1.15 Å outwards and 0.66 Å sideways from a site of Se, with 2 Pd at 2.43 and 2.50 Å and 1 Hf at 2.53 Å. From it, that site's other neighbours are 1 Se at 3.83 Å. One Pd lies 0.37 Å inwards and 1.32 Å sideways from a site of Se, with 3 Se at 2.42 (×2) and 2.50 Å, 1 Hf at 2.77 Å and 1 Pd at 2.93 Å. One Hf lies 0.18 Å inwards and 0.78 Å sideways from a site of Se, with 4 Se at 2.44, 2.53, 2.57 and 2.80 Å and 3 Pd at 2.77, 3.17 and 3.30 Å. A site of Pd is empty, and around it Se–Se is 3.63 Å, against 3.33 Å in the perfect sheet. The sheet bends by 0.6 Å across the cell.", "largest_moments_μB": ["Pd 0.36", "Se 0.30", "Hf 0.06"], "Bader_charges_e": ["Se -0.71", "Se -0.57", "Pd -0.09", "Hf +1.96"], "charge_correction_eV": 0.74, "nearest_atoms": ["Se -1.80 -2.07 2.65", "Se -0.30 1.38 1.91", "Pd 1.47 0.79 0.34", "Hf -0.70 -0.87 0.82", "Se 1.26 -2.76 0.17", "Se -2.53 -0.09 -0.81", "Se 3.28 -0.01 -1.05", "Pd -1.95 2.12 0.19", "Pd -1.95 -3.79 0.86", "Se 1.65 2.88 -1.02", "Pd 3.92 2.25 -0.33", "Se -1.19 4.34 0.80", "Se -3.96 -3.00 -0.27", "Se 0.30 -4.50 1.49", "Se 4.43 -1.23 0.63", "Pd -4.70 -0.76 0.17", "Pd 0.99 5.05 -0.08"], "next_states_found": [{"higher_by_eV": {"HSE06": 0.09}, "net_spin_μB": 1, "structure": "One Se lies 1.61 Å outwards and 0.82 Å sideways from a site of Se, with 1 Hf at 2.45 Å and 1 Pd at 2.48 Å. From it, that site's other neighbours are 1 Se at 4.20 Å. One Pd lies 0.16 Å along the normal and 1.33 Å sideways from a site of Pd, with 4 Se at 2.40, 2.44, 2.48 and 2.58 Å, 1 Hf at 2.95 Å and 1 Pd at 3.11 Å. One Hf lies 0.30 Å inwards and 0.55 Å sideways from a site of Se, with 4 Se at 2.45, 2.52 and 2.59 (×2) Å and 3 Pd at 2.95, 3.00 and 3.37 Å. Those two sites are 2.44 Å apart. Of the host's atoms, these have drawn apart: Se–Se from 2.37 to 3.24 Å and Se–Se from 2.37 to 3.49 Å. The sheet bends by 0.7 Å across the cell."}]}, {"charge": -2, "method": "HSE06", "net_spin_μB": 0, "structure": "One Se lies 1.69 Å outwards and 0.69 Å sideways from a site of Se, with 1 Hf at 2.46 Å and 1 Pd at 2.49 Å. From it, that site's other neighbours are 1 Se at 4.21 Å. One Pd lies 0.28 Å along the normal and 1.34 Å sideways from a site of Pd, with 4 Se at 2.40, 2.45, 2.49 and 2.54 Å, 1 Hf at 3.05 Å and 1 Pd at 3.10 Å. One Hf lies 0.28 Å inwards and 0.58 Å sideways from a site of Se, with 4 Se at 2.46, 2.53, 2.57 and 2.62 Å and 3 Pd at 2.96, 3.05 and 3.50 Å. Those two sites are 2.44 Å apart. Of the host's atoms, these have drawn apart: Se–Se from 2.37 to 3.55 Å and Se–Se from 2.37 to 3.63 Å. The sheet bends by 1.0 Å across the cell.", "Bader_charges_e": ["Se -0.76", "Pd +0.09", "Hf +2.00"], "charge_correction_eV": 2.89, "nearest_atoms": ["Se 1.66 -1.15 2.90", "Pd -1.48 1.35 -0.46", "Hf 0.76 -0.31 0.77", "Se -1.34 -1.19 -0.42", "Se 2.65 0.60 -0.80", "Se -3.56 0.99 -1.60", "Se 0.07 2.06 1.30", "Pd 1.98 -2.98 1.24", "Se -1.75 3.68 -1.27", "Pd -4.01 3.14 -0.56", "Se 3.99 -2.18 0.03", "Se -0.21 -3.74 1.90", "Se -4.45 -0.27 0.22", "Pd 1.98 2.86 -0.04", "Pd 4.78 0.08 0.30", "Pd -3.57 -2.49 -0.03"], "next_states_found": [{"higher_by_eV": {"HSE06": 0.37}, "net_spin_μB": 0, "structure": "One Se lies 1.60 Å outwards and 0.74 Å sideways from a site of Se, with 1 Hf at 2.47 Å and 1 Pd at 2.49 Å. From it, that site's other neighbours are 1 Se at 4.07 Å. One Se lies 1.19 Å outwards and 0.61 Å sideways from a site of Se, with 2 Pd at 2.44 and 2.48 Å and 1 Hf at 2.53 Å. From it, that site's other neighbours are 1 Se at 4.04 Å. One Pd lies 0.51 Å inwards and 1.16 Å sideways from a site of Se, with 3 Se at 2.39, 2.44 and 2.60 Å, 1 Hf at 2.66 Å and 1 Pd at 2.98 Å. One Hf lies 0.13 Å inwards and 0.88 Å sideways from a site of Se, with 4 Se at 2.47, 2.53, 2.59 and 2.77 Å and 3 Pd at 2.66, 3.23 and 3.34 Å. A site of Pd is empty, and around it Se–Se is 3.62 Å, against 3.33 Å in the perfect sheet. The sheet bends by 0.8 Å across the cell."}]}], "lowest_neutral_shapes_of_the_search": [{"method": "r²SCAN+rVV10, roughly, in the small cell", "above_the_lowest_eV": 0.0, "net_spin_μB": 0, "structure": "One Se lies 1.41 Å outwards and 1.01 Å sideways from a site of Se, with 1 Hf at 2.43 Å and 1 Pd at 2.48 Å. From it, that site's other neighbours are 1 Se at 4.06 Å. One Se lies 0.94 Å outwards and 0.72 Å sideways from a site of Se, with 2 Pd at 2.43 and 2.50 Å and 1 Hf at 2.54 Å. From it, that site's other neighbours are 1 Se at 3.52 Å. One Pd lies 0.23 Å along the normal and 1.38 Å sideways from a site of Pd, with 4 Se at 2.43 (×3) and 3.11 Å, 1 Hf at 2.81 Å and 1 Pd at 2.99 Å. One Hf lies 0.38 Å inwards and 0.63 Å sideways from a site of Se, with 4 Se at 2.43, 2.54 (×2) and 2.77 Å and 3 Pd at 2.81, 3.03 and 3.23 Å. The sheet bends by 0.3 Å across the cell."}, {"method": "r²SCAN+rVV10, roughly, in the small cell", "above_the_lowest_eV": 0.87, "net_spin_μB": 0, "structure": "One Se lies 1.43 Å outwards and 0.89 Å sideways from a site of Se, with 1 Hf at 2.44 Å and 1 Pd at 2.54 Å. From it, that site's other neighbours are 1 Pd at 4.10 Å and 1 Se at 4.24 Å. One Hf lies 0.75 Å inwards and 0.26 Å sideways from a site of Se, with 5 Se at 2.44, 2.53, 3.07, 3.29 and 3.40 Å and 4 Pd at 2.47, 2.70, 3.39 and 3.45 Å. The sheet bends by 0.4 Å across the cell."}, {"method": "r²SCAN+rVV10, roughly, in the small cell", "above_the_lowest_eV": 0.87, "net_spin_μB": 0, "structure": "One Se lies 1.69 Å outwards and 0.82 Å sideways from a site of Se, with 1 Hf at 2.46 Å and 1 Pd at 2.50 Å. From it, that site's other neighbours are 1 Pd at 4.14 Å and 1 Se at 4.31 Å. One Hf lies 0.84 Å sideways from a site of Se, with 3 Se at 2.46, 2.52 and 3.00 Å and 3 Pd at 2.48, 2.77 and 3.18 Å. The sheet bends by 0.4 Å across the cell."}, {"method": "r²SCAN+rVV10, roughly, in the small cell", "above_the_lowest_eV": 0.92, "net_spin_μB": 0, "structure": "One Se lies 1.60 Å outwards and 0.73 Å sideways from a site of Se, with 1 Hf at 2.46 Å and 1 Pd at 2.53 Å. From it, that site's other neighbours are 1 Pd at 4.11 Å and 1 Se at 4.26 Å. One Hf lies 0.69 Å inwards and 0.10 Å sideways from a site of Se, with 5 Se at 2.46, 2.54, 2.97, 3.31 and 3.35 Å and 3 Pd at 2.48, 2.63 and 3.48 Å. The sheet bends by 0.4 Å across the cell."}], "run_times": ["r²SCAN+rVV10 single point in our DFT code (48 atoms): 26 s on 4 vCPUs (AMD EPYC).", "r²SCAN+rVV10 rough relaxations of the search, up to eight in turn, in our DFT code, 25 runs (49 atoms): 87 to 7,342 s each on 4 vCPUs (AMD EPYC 9755).", "relaxations with a learned potential, and not DFT (49 atoms): 4 s on one shared H100.", "r²SCAN+rVV10 single point in our DFT code, 7 runs (72 to 73 atoms): 30 to 137 s each on 16 vCPUs (AMD EPYC, AMD EPYC 9755).", "r²SCAN+rVV10 relaxation in our DFT code, 12 runs (73 atoms): 167 to 603 s each on 16 vCPUs (AMD EPYC 9755, Intel Xeon 6975P-C, Intel Xeon Platinum 8259CL).", "HSE06 single point in our DFT code (72 atoms): 16 s on one H200.", "HSE06 relaxation in our DFT code, 18 runs (73 atoms): 12 to 30 s each on one H100.", "HSE06 search for a lower electronic state in our DFT code, 6 runs (73 atoms): 27 to 43 s each on one H100.", "r²SCAN+rVV10 search for a lower electronic state in our DFT code, 6 runs (73 atoms): 223 to 462 s each on 16 vCPUs (AMD EPYC 9755, Intel Xeon 6975P-C).", "screened hybrid single point in our DFT code (72 atoms): 26 s on one H200.", "screened hybrid single point with a search for a lower electronic state in our DFT code, 5 runs (73 atoms): 36 to 80 s each on one H100.", "rev-vdW-DF2 single point in our DFT code (72 atoms): 23 s on 16 vCPUs (AMD EPYC).", "rev-vdW-DF2 relaxation with a search for a lower electronic state in our DFT code, 5 runs (73 atoms): 102 to 321 s each on 16 vCPUs (AMD EPYC 9755).", "r²SCAN+rVV10 spin–orbit single point in our DFT code (72 atoms): 11 s on one H200.", "r²SCAN+rVV10 spin–orbit single point with a search for a lower electronic state in our DFT code, 5 runs (73 atoms): 17 to 31 s each on one H100."]}